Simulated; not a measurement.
{"formula": "Zr6VIr5", "space_group": "Cmmm", "property": "relaxed structure and formation energy", "method": {"name": "r²SCAN", "program": "dft", "known_error": "On magnetic metals in our tests, it missed measured formation enthalpies by 0.08 eV per atom and volumes by 2% on average. Its competing phases and elements may have used any of our builds. Put on one zero, their energies agreed within 0.13 meV per atom in nine of ten, but about one magnetic run in fifty ended in another state."}, "notes": ["A learned potential took the relaxation's first steps, and DFT finished it. No distortion of lower symmetry was looked for, except any that an order of spins or orbitals brings, so the crystal may be unstable against one.", "The values with spin–orbit coupling rest on a further run, with no atom moved and the spins started along c. All the others leave it out.", "The hull is built from a list of measured and predicted phases of these elements, in the same method. Most of those were relaxed by a learned potential and then loosely by DFT, which in a few left the potential's cell as it was.", "In our tests the cohesive energies of 22 transition metals missed by 0.4 eV per atom on average, and a compound carries its elements' errors in proportion.", "The states at the Fermi level are averaged over about 0.1 eV.", "A label such as Zr1 counts that element's sites, in the structure's order.", "The formation energy is relative to ω-Zr (lower in r²SCAN than its usual form), bcc V and fcc Ir.", "Our list of phases has no other structure of this formula, so none was compared."], "caution": "Some of these results are doubtful; see the notes after them.", "values": {"formation_energy_eV_per_atom": -0.762, "energy_above_hull_meV_per_atom": 105, "cohesive_energy_eV_per_atom": 6.96, "band_gap_eV": 0.0, "states_at_fermi_level_per_eV_per_atom": 0.6, "unenhanced_sommerfeld_coefficient_mJ_per_K2_per_mol_of_atoms": 1.42, "density_g_per_cm3": 12.16, "volume_Å3_per_atom": 17.74, "magnetic_order": "antiferromagnetic", "kind_of_order_is_decided_in_this_method": true, "net_moment_μB_per_formula_unit": 0.0, "formation_energy_with_spin_orbit_eV_per_atom": -0.754, "band_gap_with_spin_orbit_eV": 0.0, "states_at_fermi_level_with_spin_orbit_per_eV_per_atom": 0.64, "dimensions_of_bonding": 3, "is_polar": false, "nearest_neighbours_Å": {"Zr–Ir": 2.83, "Zr–V": 2.84}, "neighbours": {"Zr1": "6 Ir (2 at 2.84, 2 at 2.85 and 2 at 2.87 Å), 2 V at 2.84 Å and 6 Zr (4 at 3.25, 1 at 3.34 and 1 at 3.37 Å)", "Zr2": "7 Ir (1 at 2.83, 3 at 2.84 and 3 at 2.85 Å), 1 V at 2.84 Å and 6 Zr at 3.25 to 3.36 Å", "V": "8 Zr at 2.84 Å and 4 Ir at 3.25 Å", "Ir1": "8 Zr (4 at 2.84 and 4 at 2.85 Å) and 4 Ir at 3.27 Å", "Ir2": "8 Zr (6 at 2.84 and 2 at 2.85 Å), 2 V at 3.25 Å and 4 Ir (2 at 3.26 and 2 at 3.35 Å)", "Ir3": "8 Zr (2 at 2.83, 4 at 2.85 and 2 at 2.87 Å) and 6 Ir (2 at 3.22, 2 at 3.27 and 2 at 3.35 Å)"}, "lowest_mixture_of_other_formulas": [{"formula": "ZrIr", "space_group": "Cmcm", "share_of_atoms": 0.417, "formation_energy_eV_per_atom": -0.972, "structure_is_from": "the Materials Project"}, {"formula": "Zr5Ir3", "space_group": "P6_122", "share_of_atoms": 0.333, "formation_energy_eV_per_atom": -0.825, "structure_is_from": "the Materials Project"}, {"formula": "ZrVIr", "space_group": "Imma", "share_of_atoms": 0.25, "formation_energy_eV_per_atom": -0.748, "structure_is_from": "Alexandria"}], "energy_above_that_mixture_meV_per_atom": 105}, "structure": {"cell": {"a": 4.601, "b": 13.806, "c": 6.702}, "sites": [["Zr", "4k", 0, 0, 0.2489], ["Zr", "8n", 0, 0.3338, 0.2497], ["V", "2b", 0.5, 0, 0], ["Ir", "2c", 0.5, 0, 0.5], ["Ir", "4i", 0, 0.1663, 0], ["Ir", "4j", 0, 0.1686, 0.5]], "relaxed_in": "r²SCAN", "before_relaxation": {"source": "a guess, made by putting other elements into a known structure and scaling its cell", "space_group": "Cmmm", "cell": {"a": 4.584, "b": 13.725, "c": 6.798}, "sites": [["Zr", "4k", 0, 0, 0.2431], ["Zr", "8n", 0, 0.3358, 0.245], ["V", "2b", 0.5, 0, 0], ["Ir", "2c", 0.5, 0, 0.5], ["Ir", "4i", 0, 0.1674, 0], ["Ir", "4j", 0, 0.1674, 0.5]]}}, "notes_on_the_results": {"notes": ["DFT often gives a metal weak moments that the real one lacks, so this one's may not be real."]}, "run_times": {"relaxation_and_ground_state": ["The learned potential PET-OMat, first guess at the structure, which DFT may not use (12 atoms): 8 s on 4 vCPUs (Intel Xeon).", "r²SCAN single point, 5 runs (12 atoms): from 13 s (144 k-points, light settings) to 51 s (192 k-points, spin-polarised, light settings) on 4 vCPUs, summing to 2.8 min.", "r²SCAN single point, 6 runs: from 10 s (24 atoms, 80 k-points, spin-polarised, light settings) to 52 s (24 atoms, 216 k-points, spin-polarised) on 16 vCPUs, summing to 2.8 min.", "r²SCAN relaxation, 6 runs: from 10 s (12 atoms, 432 k-points, 5 steps) to 66 s (24 atoms, 216 k-points, spin-polarised, 5 steps) on 16 vCPUs, summing to 3.2 min.", "r²SCAN single point, 2 runs (24 atoms, spin-polarised, light settings): 39 s (96 k-points) and 3.5 min (72 k-points) on 16 vCPUs.", "r²SCAN single point with band energies (24 atoms, 216 k-points, bands at 115 k-points, spin-polarised): 2.2 min on 16 vCPUs (Intel Xeon).", "r²SCAN single point with density of states (24 atoms, 64 k-points, 512-point k-mesh for the density of states, spin-polarised): 28 s on 16 vCPUs (AMD EPYC).", "r²SCAN+SOC single point with density of states (24 atoms, 64 k-points, 512-point k-mesh for the density of states): 3.8 min on 16 vCPUs (Intel Xeon).", "Together these used 4.7 vCPU-hours."]}}